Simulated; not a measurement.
{"formula": "Mg2Ru2Si", "space_group": "P4/mbm", "property": "magnetic ground state among collinear orders", "method": {"name": "r²SCAN", "program": "dft", "known_error": "On metals with no moment on V to Ni or in an f shell in our tests, it told rightly whether a magnet has a net moment or is an antiferromagnet in 4 of 7, gave moments to 7 of 18 that have no magnetic order, and made weak magnets' moments several times too large. Its competing phases and elements may have used any of our builds. Put on one zero, their energies agreed within 0.13 meV per atom in nine of ten, but about one magnetic run in fifty ended in another state."}, "notes": ["The moments are spins alone, and a site's is that within a sphere whose radius is about 0.4 of its atom's shortest bond."], "caution": "Some of these results are doubtful; see the notes after them.", "values": {"magnetic_order": "antiferromagnetic", "kind_of_order_is_decided_in_this_method": false, "net_moment_μB_per_formula_unit": 0.0, "site_moments_μB": {"Ru": [0.24, -0.24]}, "list_of_orders": [{"order": "parallel spins", "energy_meV_per_magnetic_atom": -5.4}, {"order": "the ground state's order (spins opposed in all of the Ru–Ru pairs at 4.29 Å)", "energy_meV_per_magnetic_atom": -3.9}, {"order": "no moments", "energy_meV_per_magnetic_atom": 0}]}, "structure": {"cell": {"a": 6.111, "c": 4.29}, "sites": [["Mg", "4g", 0.1663, 0.6663, 0], ["Ru", "4h", 0.3557, 0.8557, 0.5], ["Si", "2b", 0, 0, 0.5]], "relaxed_in": "r²SCAN", "starting_structure": "a calculated one from the Open Quantum Materials Database"}, "ground_state": {"method": "r²SCAN", "program": "dft", "energy_above_hull_meV_per_atom": 20}, "notes_on_the_results": {"notes": ["By their coarse meshes of k-points, the list's energies can be several meV off.", "The magnetic order is undecided, since the lowest states are too close to rank with confidence. One of them has a net moment of 0.5 μB per formula unit, and the values are for another. Spins are parallel out to 3.32 Å, and opposed in all of the Ru–Ru pairs at 4.29 Å and in none at 4.69 Å. The spins form alternating (001) layers, 4.3 Å apart. DFT often gives a metal weak moments that the real one lacks, so this one's may not be real.", "This is the lowest state found from 12 collinear starts. The list's distances and energies, per Ru, are from rougher runs with fewer k-points, on the structure relaxed from parallel spins. With the full k-points, and relaxed only where that promised a gain, this state lies 0.6 meV per Ru below parallel spins. Relaxing this order promised next to no gain, so its structure is the one to which the parallel start relaxed."]}}